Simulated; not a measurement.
{"formula": "LaMn6Ge6", "space_group": "Immm", "property": "relaxed structure and formation energy", "method": {"name": "r²SCAN", "program": "dft", "known_error": "On magnetic metals in our tests, it missed measured formation enthalpies by 0.08 eV per atom and volumes by 2% on average. Its competing phases and elements may have used any of our builds. Put on one zero, their energies agreed within 0.13 meV per atom in nine of ten, but about one magnetic run in fifty ended in another state."}, "notes": ["A learned potential took the relaxation's first steps, and DFT finished it. No distortion of lower symmetry was looked for, except any that an order of spins or orbitals brings, so the crystal may be unstable against one.", "The hull is built from a list of measured and predicted phases of these elements, in the same method. Most of those were relaxed by a learned potential and then loosely by DFT, which in a few left the potential's cell as it was.", "In our tests the cohesive energies of 22 transition metals missed by 0.4 eV per atom on average, and a compound carries its elements' errors in proportion.", "The states at the Fermi level are averaged over about 0.1 eV.", "A label such as Mn1 counts that element's sites, in the structure's order.", "The formation energy is relative to double hcp La, antiferromagnetic δ-Mn (lower in r²SCAN than its usual form) and diamond Ge.", "r²SCAN can give a metal moments that are too large, or that the real one lacks, and can choose the wrong order.", "r²SCAN's large moments on Mn made several metals' volumes over 5% too large in our tests."], "caution": "Some of these results are doubtful; see the notes after them.", "values": {"formation_energy_eV_per_atom": -0.244, "energy_above_hull_meV_per_atom": 102, "cohesive_energy_eV_per_atom": 3.83, "band_gap_eV": 0.0, "states_at_fermi_level_per_eV_per_atom": 0.35, "unenhanced_sommerfeld_coefficient_mJ_per_K2_per_mol_of_atoms": 0.82, "density_g_per_cm3": 6.95, "volume_Å3_per_atom": 16.63, "magnetic_order": "antiferromagnetic", "kind_of_order_is_decided_in_this_method": false, "net_moment_μB_per_formula_unit": 0.0, "dimensions_of_bonding": 3, "is_polar": false, "nearest_neighbours_Å": {"Ge–Ge": 2.43, "Mn–Ge": 2.54, "La–Ge": 2.88}, "neighbours": {"La": "8 Ge (2 at 2.88, 2 at 3.14 and 4 at 3.18 Å) and 12 Mn (8 at 3.43 and 4 at 3.50 Å)", "Mn1": "6 Ge (2 at 2.54, 2 at 2.63 and 2 at 2.88 Å), 4 Mn at 2.76 Å and 2 La at 3.50 Å", "Mn2": "6 Ge (2 at 2.59, 2 at 2.61 and 2 at 2.88 Å), 4 Mn (2 at 2.76 and 2 at 2.78 Å) and 2 La at 3.43 Å", "Ge1": "1 Ge at 2.43 Å, 6 Mn at 2.88 Å and 1 La at 2.88 Å", "Ge2": "6 Mn (2 at 2.54 and 4 at 2.59 Å) and 1 La at 3.14 Å", "Ge3": "6 Mn (4 at 2.61 and 2 at 2.63 Å), 1 Ge at 3.09 Å and 2 La at 3.18 Å"}, "lowest_mixture_of_other_formulas": [{"formula": "Mn5Ge3", "space_group": "P6_3/mcm", "share_of_atoms": 0.492, "formation_energy_eV_per_atom": -0.193, "structure_is_from": "the Materials Project"}, {"formula": "LaMn2Ge2", "space_group": "I4/mmm", "share_of_atoms": 0.385, "formation_energy_eV_per_atom": -0.653, "structure_is_from": "the Materials Project"}, {"formula": "Ge", "share_of_atoms": 0.123}], "energy_above_that_mixture_meV_per_atom": 102}, "structure": {"cell": {"a": 5.553, "b": 8.181, "c": 9.518}, "sites": [["La", "2a", 0, 0, 0], ["Mn", "4h", 0, 0.24, 0.5], ["Mn", "8k", 0.25, 0.25, 0.25], ["Ge", "4g", 0, 0.3516, 0], ["Ge", "4i", 0, 0, 0.33], ["Ge", "4j", 0.5, 0, 0.1623]], "relaxed_in": "r²SCAN", "before_relaxation": {"source": "a calculated one from the Alexandria database", "space_group": "Immm", "cell": {"a": 5.219, "b": 8.253, "c": 9.04}, "sites": [["La", "2a", 0, 0, 0], ["Mn", "4h", 0, 0.248, 0.5], ["Mn", "8k", 0.25, 0.25, 0.25], ["Ge", "4g", 0, 0.3487, 0], ["Ge", "4i", 0, 0, 0.3396], ["Ge", "4j", 0.5, 0, 0.1742]]}}, "notes_on_the_results": {"notes": ["Another structure of this formula, one built by analogy with a form of NdMn₆Ge₆, in space group P6/mmm, lies 9 meV per atom above the crystal.", "The relaxed crystal is itself among the listed phases, one from Alexandria.", "The magnetic order is undecided, since the lowest states are too close to rank with confidence.", "In its magnetic order, a distortion shifts atoms by up to 0.03 Å, which is averaged out in the structure that is given."]}, "run_times": {"relaxation_and_ground_state": ["The learned potential PET-OMat, first guess at the structure, which DFT may not use (13 atoms): 10 s on 4 vCPUs (AMD EPYC).", "r²SCAN single point, 2 runs (13 atoms): 8 s (192 k-points, light settings) and 15 s (45 k-points, spin-polarised) on 4 vCPUs (AMD EPYC).", "r²SCAN single point, 30 runs (spin-polarised): from 6 s (13 atoms, 192 k-points, light settings) to 84 s (13 atoms, 500 k-points) on 16 vCPUs, summing to 9.2 min.", "r²SCAN relaxation, 9 runs (spin-polarised): from 15 s (13 atoms, 180 k-points, 2 steps) to 91 s (26 atoms, 90 k-points, 8 steps) on 16 vCPUs, summing to 7.3 min.", "r²SCAN single point with band energies (26 atoms, 210 k-points, bands at 116 k-points, spin-polarised): 2.2 min on 16 vCPUs (AMD EPYC).", "Together these used 5.0 vCPU-hours."]}}